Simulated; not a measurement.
{"material": "Pb(001) on LaAlO₃(10−14) (rhombohedral perovskite structure)", "family": "metal films on oxides and halides", "design": {"metal": "Pb(001)", "substrate": "LaAlO3(10-14)"}, "interface": "Pb(001) on LaAlO₃(10−14) (rhombohedral perovskite structure)", "metal_structure": "fcc", "model": "A clean film on a clean face, at 0 K. It is strained to a common cell with at least six of its atoms to a layer, and never to a smaller one or a multiple of that, even where the two lattices match, so it usually meets the face at many different sites. The work of adhesion is the work to part them, or twice the metal's surface energy if that is less. The contact angle follows from it by the Young–Dupré equation.", "method": "r²SCAN+rVV10 with PAW at 450 eV, in the DFT code. The learned potential PET-MAD searched for the face's reconstruction and the film's placing, and DFT relaxed the lowest that it found, with the ceramic's lower half held and the film's outer layers rigid. There is no dipole correction. Each material's crystal and surface energy, and an insulator's band edges, were calculated once beforehand, and aren't among this design's timed runs.", "check_against_measurements": {"summary": "The work of adhesion was compared with published wetting, mostly read at second hand (Harding 1970, Ogino 1973, Li 1992, Gladkikh 2015, and others). Nearly all is of liquid drops, whose works were divided by 0.78, the median ratio of the liquids' measured tensions to the calculated surface energies. On 46 pairs, changes were 0.73 J/m² off, against 0.84 for predicting none, but changes of substrate alone were no better than predicting none, and Fe, Co and Ni on silica came out about 1 J/m² too low. So the least change is supported only for a change of metal. A single contact angle, fitted to all pairs, does better, at 0.60. Pairs that reacted in the laboratory were left out, though some are allowed here, such as Ti on MgO. The angle was not scored, and the height and the barrier are unchecked. Three pairs that were found later, on Y₂O₃ and BaTiO₃, were missed by 0.4 to 0.6 J/m², and leave those figures nearly as they are. Only 16 of the listed crystals were compared, so the rest are unchecked, as are films of Sb, Bi and compounds.", "properties": {"work of adhesion": {"bar": "missed, with an error in a change of 0.73 J/m² where at most 0.45 was allowed, and 73% of signs right where 80% were needed", "least_change_taken_as_resolved": "0.8 J/m²"}}, "failed": {"a work of adhesion's change between two substrates": "an error in a change of 0.68 J/m², against a bar of 0.45 and 0.60 for predicting no change"}}, "work_of_adhesion_J_per_m2": 0.48, "work_to_part_J_per_m2": 0.48, "work_to_part_before_sides_relax_J_per_m2": 0.56, "work_to_part_by_PET_MAD_J_per_m2": 0.28, "given_back_as_sides_relax_J_per_m2": {"film": 0.04, "ceramic": 0.03}, "contact_angle_degrees": 88, "metal_surface_energy_J_per_m2": 0.47, "ceramic_surface_energy_mean_of_both_faces_J_per_m2": 1.85, "first_layer_above_highest_ceramic_atom_angstrom": 2.41, "first_layer_to_nearest_ceramic_atom": {"Pb–O": {"least_angstrom": 2.55, "mean_angstrom": 3.03, "film_atoms": 10, "film_atoms_near_the_least": 3, "near_means_within_angstrom": 0.35}, "Pb–La": {"least_angstrom": 3.69, "mean_angstrom": 3.9, "film_atoms": 10, "film_atoms_near_the_least": 6, "near_means_within_angstrom": 0.35}, "Pb–Al": {"least_angstrom": 3.52, "mean_angstrom": 4.02, "film_atoms": 10, "film_atoms_near_the_least": 4, "near_means_within_angstrom": 0.35}}, "in_the_top_angstrom_of_a_cell_of_the_bare_face": "4 O and 2 La", "area_angstrom2": 121.5, "film_principal_strains": [0.0251, -0.0344], "angle_as_laid_between_film_shortest_in_plane_bond_and_face_shortest_repeat_degrees": 25.2, "k_mesh": [4, 2, 1], "electron_barrier_with_HSE06_edges_eV": 1.55, "ceramic_HSE06_gap_on_its_mesh_eV": 5.29, "barrier_range_over_the_middle_atoms_eV": 0.25, "barrier_definition": "The bulk's HSE06 conduction edge, lined up on the electrostatic potential at the slab's middle atoms, less the slab's r²SCAN+rVV10 Fermi level. The range is the span of those atoms' line-ups. That span is between single sites of a thin, relaxed slab, and isn't the mean's error. In 173 test designs the innermost atoms alone moved the mean by at most about 0.25 eV.", "bulk_HSE06_and_r2SCAN_edges_seconds_on_16_CPUs": 36, "crystals": ["LaAlO₃ is indexed in R-3c, with a = 5.353 Å, c = 13.077 Å, as DFT relaxed it. It started from the Crystallography Open Database's entry 1521190, which PET-MAD relaxed first."], "structure_relaxed_by_PET_MAD": {"cell_angstrom": [[-6.174, -4.37, 0.0], [9.278, -13.109, 0.0], [0.0, 0.0, 31.259]], "elements": ["O", "O", "O", "O", "O", "O", "La", "La", "La", "Al", "Al", "Al", "Al", "Al", "Al", "La", "La", "La", "O", "O", "O", "O", "O", "O", "O", "O", "O", "O", "O", "O", "O", "O", "O", "O", "O", "O", "La", "La", "La", "La", "La", "La", "Al", "Al", "Al", "Al", "Al", "Al", "O", "O", "O", "O", "O", "O", "O", "O", "O", "O", "O", "O", "O", "O", "O", "O", "O", "O", "La", "La", "La", "La", "La", "La", "Al", "Al", "Al", "Al", "Al", "Al", "O", "O", "O", "O", "O", "O", "O", "O", "O", "O", "O", "O", "O", "O", "O", "O", "O", "O", "La", "La", "La", "Al", "Al", "Al", "La", "La", "La", "Al", "Al", "Al", "O", "O", "O", "O", "O", "O", "O", "O", "O", "O", "O", "O", "Pb", "Pb", "Pb", "Pb", "Pb", "Pb", "Pb", "Pb", "Pb", "Pb", "Pb", "Pb", "Pb", "Pb", "Pb", "Pb", "Pb", "Pb", "Pb", "Pb", "Pb", "Pb", "Pb", "Pb", "Pb", "Pb", "Pb", "Pb", "Pb", "Pb", "Pb", "Pb", "Pb", "Pb", "Pb", "Pb", "Pb", "Pb", "Pb", "Pb"], "positions_angstrom": [[0.993, -7.912, 5.5], [-2.1, -3.542, 5.5], [4.085, -12.282, 5.5], [-0.94, -11.727, 5.5], [-4.033, -7.357, 5.5], [2.152, -16.096, 5.5], [0.005, -9.826, 6.442], [-3.088, -5.456, 6.442], [3.097, -14.195, 6.442], [-0.106, -12.923, 6.59], [-3.198, -8.553, 6.59], [2.987, -17.292, 6.59], [3.235, -11.097, 6.59], [0.142, -6.727, 6.59], [-2.95, -2.358, 6.59], [3.1, -7.653, 6.442], [0.008, -3.283, 6.442], [6.192, -12.022, 6.442], [-1.509, -7.679, 6.476], [-4.602, -3.309, 6.476], [1.583, -12.048, 6.476], [4.621, -9.794, 6.476], [1.528, -5.425, 6.476], [7.713, -14.164, 6.476], [2.24, -9.774, 7.612], [-0.852, -5.405, 7.612], [5.333, -14.144, 7.612], [3.892, -5.561, 7.612], [0.799, -1.192, 7.612], [6.984, -9.931, 7.612], [0.755, -7.495, 8.087], [-2.338, -3.126, 8.087], [3.847, -11.865, 8.087], [-0.627, -12.09, 8.087], [-3.719, -7.72, 8.087], [2.466, -16.459, 8.087], [4.655, -9.821, 9.212], [1.563, -5.452, 9.212], [7.748, -14.191, 9.212], [1.569, -12.007, 9.212], [-1.523, -7.638, 9.212], [-4.616, -3.268, 9.212], [1.569, -8.734, 9.183], [-1.523, -4.365, 9.183], [4.662, -13.104, 9.183], [-1.524, -10.909, 9.183], [-4.617, -6.54, 9.183], [1.568, -15.279, 9.183], [3.17, -7.725, 9.175], [0.078, -3.355, 9.175], [6.262, -12.094, 9.175], [-0.04, -9.735, 9.175], [-3.133, -5.365, 9.175], [3.052, -14.104, 9.175], [3.755, -5.448, 10.459], [0.663, -1.079, 10.459], [6.848, -9.818, 10.459], [2.301, -9.94, 10.459], [-0.791, -5.57, 10.459], [5.394, -14.31, 10.459], [0.928, -7.633, 10.608], [-2.165, -3.263, 10.608], [4.02, -12.002, 10.608], [-0.699, -11.88, 10.608], [-3.792, -7.511, 10.608], [2.393, -16.25, 10.608], [0.033, -9.815, 11.83], [-3.06, -5.442, 11.824], [3.124, -14.18, 11.831], [3.124, -7.635, 11.827], [0.027, -3.258, 11.822], [6.21, -11.996, 11.83], [0.037, -13.096, 11.885], [-3.052, -8.727, 11.873], [3.129, -17.46, 11.882], [3.122, -10.907, 11.886], [0.028, -6.541, 11.879], [-3.068, -2.164, 11.876], [-1.451, -7.72, 11.903], [-4.54, -3.35, 11.905], [1.643, -12.089, 11.91], [4.605, -9.727, 11.911], [1.512, -5.354, 11.906], [7.699, -14.099, 11.908], [2.224, -9.747, 13.005], [-0.866, -5.378, 13.002], [5.314, -14.103, 12.99], [3.923, -5.596, 12.989], [0.826, -1.215, 13.001], [7.013, -9.958, 13.0], [-0.614, -12.07, 13.492], [-3.708, -7.694, 13.469], [2.476, -16.436, 13.473], [0.78, -7.502, 13.462], [-2.312, -3.134, 13.471], [3.87, -11.864, 13.489], [4.68, -9.797, 14.653], [1.598, -5.431, 14.587], [7.754, -14.158, 14.607], [1.679, -8.855, 14.457], [-1.414, -4.491, 14.454], [4.78, -13.234, 14.476], [1.601, -12.003, 14.632], [-1.496, -7.644, 14.623], [-4.573, -3.246, 14.624], [-1.613, -10.763, 14.473], [-4.694, -6.4, 14.45], [1.485, -15.136, 14.463], [3.158, -7.671, 14.56], [0.075, -3.305, 14.569], [6.262, -12.043, 14.562], [0.001, -9.749, 14.568], [-3.078, -5.399, 14.573], [3.111, -14.144, 14.571], [-2.473, -9.584, 15.577], [-5.527, -5.27, 15.63], [0.669, -13.981, 15.619], [2.454, -10.015, 15.64], [-0.598, -5.652, 15.621], [5.614, -14.436, 15.572], [-3.69, -10.922, 18.095], [-2.246, -7.82, 18.259], [-6.729, -9.283, 17.95], [-0.642, -12.559, 17.978], [-5.132, -13.984, 17.852], [0.958, -17.463, 18.146], [2.472, -14.446, 17.929], [-2.052, -15.864, 18.02], [3.991, -19.133, 17.945], [-0.472, -20.61, 18.237], [-5.996, -11.613, 20.531], [-4.45, -8.55, 20.576], [-2.907, -5.475, 20.584], [-2.939, -13.368, 20.393], [-1.393, -10.272, 20.457], [-1.338, -18.158, 20.462], [0.213, -15.037, 20.403], [1.728, -12.021, 20.287], [1.746, -19.886, 20.556], [3.272, -16.82, 20.515], [-3.67, -10.933, 23.282], [-2.128, -7.874, 23.282], [-6.76, -9.185, 23.282], [-0.58, -12.681, 23.282], [-5.212, -13.992, 23.282], [0.969, -17.487, 23.282], [2.51, -14.428, 23.282], [-2.122, -15.739, 23.282], [4.059, -19.235, 23.282], [-0.573, -20.546, 23.282], [-5.986, -11.588, 25.759], [-4.444, -8.53, 25.759], [-2.903, -5.471, 25.759], [-2.896, -13.336, 25.759], [-1.354, -10.277, 25.759], [-1.348, -18.142, 25.759], [0.194, -15.084, 25.759], [1.736, -12.025, 25.759], [1.743, -19.89, 25.759], [3.285, -16.832, 25.759]]}, "structure_relaxed_by_DFT": {"cell_angstrom": [[-6.174, -4.37, 0.0], [9.278, -13.109, 0.0], [0.0, 0.0, 31.259]], "elements": ["O", "O", "O", "O", "O", "O", "La", "La", "La", "Al", "Al", "Al", "Al", "Al", "Al", "La", "La", "La", "O", "O", "O", "O", "O", "O", "O", "O", "O", "O", "O", "O", "O", "O", "O", "O", "O", "O", "La", "La", "La", "La", "La", "La", "Al", "Al", "Al", "Al", "Al", "Al", "O", "O", "O", "O", "O", "O", "O", "O", "O", "O", "O", "O", "O", "O", "O", "O", "O", "O", "La", "La", "La", "La", "La", "La", "Al", "Al", "Al", "Al", "Al", "Al", "O", "O", "O", "O", "O", "O", "O", "O", "O", "O", "O", "O", "O", "O", "O", "O", "O", "O", "La", "La", "La", "Al", "Al", "Al", "La", "La", "La", "Al", "Al", "Al", "O", "O", "O", "O", "O", "O", "O", "O", "O", "O", "O", "O", "Pb", "Pb", "Pb", "Pb", "Pb", "Pb", "Pb", "Pb", "Pb", "Pb", "Pb", "Pb", "Pb", "Pb", "Pb", "Pb", "Pb", "Pb", "Pb", "Pb", "Pb", "Pb", "Pb", "Pb", "Pb", "Pb", "Pb", "Pb", "Pb", "Pb", "Pb", "Pb", "Pb", "Pb", "Pb", "Pb", "Pb", "Pb", "Pb", "Pb"], "positions_angstrom": [[0.993, -7.912, 5.5], [-2.1, -3.542, 5.5], [4.085, -12.282, 5.5], [-0.94, -11.727, 5.5], [-4.033, -7.357, 5.5], [2.152, -16.096, 5.5], [0.005, -9.826, 6.442], [-3.088, -5.456, 6.442], [3.097, -14.195, 6.442], [-0.106, -12.923, 6.59], [-3.198, -8.553, 6.59], [2.987, -17.292, 6.59], [3.235, -11.097, 6.59], [0.142, -6.727, 6.59], [-2.95, -2.358, 6.59], [3.1, -7.653, 6.442], [0.008, -3.283, 6.442], [6.192, -12.022, 6.442], [-1.509, -7.679, 6.476], [-4.602, -3.309, 6.476], [1.583, -12.048, 6.476], [4.621, -9.794, 6.476], [1.528, -5.425, 6.476], [7.713, -14.164, 6.476], [2.24, -9.774, 7.612], [-0.852, -5.405, 7.612], [5.333, -14.144, 7.612], [3.892, -5.561, 7.612], [0.799, -1.192, 7.612], [6.984, -9.931, 7.612], [0.755, -7.495, 8.087], [-2.338, -3.126, 8.087], [3.847, -11.865, 8.087], [-0.627, -12.09, 8.087], [-3.719, -7.72, 8.087], [2.466, -16.459, 8.087], [4.655, -9.821, 9.212], [1.563, -5.452, 9.212], [7.748, -14.191, 9.212], [1.569, -12.007, 9.212], [-1.523, -7.638, 9.212], [-4.616, -3.268, 9.212], [1.569, -8.734, 9.183], [-1.523, -4.365, 9.183], [4.662, -13.104, 9.183], [-1.524, -10.909, 9.183], [-4.617, -6.54, 9.183], [1.568, -15.279, 9.183], [3.17, -7.725, 9.175], [0.078, -3.355, 9.175], [6.262, -12.094, 9.175], [-0.04, -9.735, 9.175], [-3.133, -5.365, 9.175], [3.052, -14.104, 9.175], [3.755, -5.448, 10.459], [0.663, -1.079, 10.459], [6.848, -9.818, 10.459], [2.301, -9.94, 10.459], [-0.791, -5.57, 10.459], [5.394, -14.31, 10.459], [0.928, -7.633, 10.608], [-2.165, -3.263, 10.608], [4.02, -12.002, 10.608], [-0.699, -11.88, 10.608], [-3.792, -7.511, 10.608], [2.393, -16.25, 10.608], [0.031, -9.819, 11.856], [-3.062, -5.443, 11.851], [3.122, -14.181, 11.855], [3.125, -7.638, 11.853], [0.025, -3.261, 11.848], [6.207, -11.998, 11.856], [0.034, -13.093, 11.893], [-3.055, -8.724, 11.882], [3.126, -17.457, 11.888], [3.124, -10.908, 11.895], [0.031, -6.541, 11.885], [-3.067, -2.166, 11.884], [-1.45, -7.719, 11.89], [-4.541, -3.35, 11.889], [1.643, -12.087, 11.894], [4.603, -9.724, 11.891], [1.509, -5.351, 11.89], [7.697, -14.096, 11.892], [2.224, -9.735, 12.996], [-0.867, -5.365, 12.99], [5.311, -14.091, 12.978], [3.929, -5.601, 12.978], [0.832, -1.219, 12.99], [7.022, -9.963, 12.986], [-0.617, -12.068, 13.472], [-3.715, -7.691, 13.456], [2.473, -16.438, 13.463], [0.78, -7.496, 13.457], [-2.314, -3.134, 13.458], [3.869, -11.861, 13.476], [4.673, -9.797, 14.684], [1.592, -5.428, 14.617], [7.754, -14.169, 14.628], [1.68, -8.858, 14.458], [-1.412, -4.499, 14.458], [4.78, -13.237, 14.475], [1.594, -12.006, 14.656], [-1.5, -7.636, 14.639], [-4.589, -3.25, 14.646], [-1.616, -10.756, 14.474], [-4.703, -6.387, 14.455], [1.478, -15.132, 14.463], [3.157, -7.668, 14.539], [0.066, -3.297, 14.553], [6.256, -12.038, 14.537], [0.001, -9.752, 14.539], [-3.08, -5.398, 14.549], [3.109, -14.142, 14.543], [-2.474, -9.572, 15.558], [-5.538, -5.25, 15.614], [0.66, -13.968, 15.593], [2.449, -10.022, 15.632], [-0.59, -5.659, 15.606], [5.614, -14.438, 15.556], [-3.762, -10.974, 18.107], [-2.231, -7.823, 18.253], [-6.769, -9.193, 18.019], [-0.723, -12.482, 17.952], [-5.25, -13.936, 17.818], [1.034, -17.42, 18.118], [2.631, -14.514, 17.917], [-2.002, -15.912, 17.988], [4.067, -19.229, 18.004], [-0.432, -20.614, 18.201], [-5.996, -11.576, 20.506], [-4.454, -8.512, 20.557], [-2.895, -5.465, 20.557], [-2.995, -13.353, 20.266], [-1.418, -10.265, 20.402], [-1.302, -18.149, 20.368], [0.252, -15.033, 20.253], [1.708, -12.004, 20.108], [1.762, -19.895, 20.53], [3.293, -16.833, 20.454], [-3.677, -10.931, 23.1], [-2.136, -7.873, 23.1], [-6.768, -9.184, 23.1], [-0.587, -12.679, 23.1], [-5.219, -13.99, 23.1], [0.962, -17.486, 23.1], [2.503, -14.427, 23.1], [-2.129, -15.738, 23.1], [4.052, -19.233, 23.1], [-0.58, -20.544, 23.1], [-5.993, -11.587, 25.576], [-4.452, -8.528, 25.576], [-2.91, -5.469, 25.576], [-2.903, -13.334, 25.576], [-1.361, -10.276, 25.576], [-1.355, -18.141, 25.576], [0.187, -15.082, 25.576], [1.729, -12.024, 25.576], [1.736, -19.889, 25.576], [3.278, -16.83, 25.576]]}, "run_times": ["search of a film's placings with PET-MAD (160 atoms): 79 s on 16 vCPUs (AMD EPYC).", "r²SCAN+rVV10 relaxation of a slab, 5 runs (40 to 160 atoms): 49 to 418 s each on 16 vCPUs (AMD EPYC).", "r²SCAN+rVV10 levels of a slab (160 atoms): 132 s on 16 vCPUs (AMD EPYC)."]}